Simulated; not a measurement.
{"formula": "YPuI6", "space_group": "C2", "property": "effective masses", "method": {"name": "r²SCAN+rVV10 without spin–orbit coupling or phonons, as the bare bands' conductivity masses, averaged over each edge's carriers at 300 K", "program": "The DFT code and BoltzTraP2 26.3.1"}, "notes": ["The layers lie in the ab plane.", "A carrier's mass is the harmonic mean over directions.", "The distance to the next band is the least at one k-point, among the states within 0.1 eV of the edge.", "A density-of-states mass is that of one band with both spins which would hold as many carriers.", "The moments are held in their order, which a real crystal may have lost at 300 K. Another order, even of nearly the same energy, can halve or double a heavy mass.", "Values are capped at 50 mₑ. A heavier mass is only rough, and the interpolation's noise can make it far too light.", "In reality an actinide's 5f bands are much changed by spin–orbit coupling and by correlation, which are left out, so the figures for any edge that is made of them are only a rough guide.", "Coordinates of k are in the reciprocal axes of the conventional cell.", "The remaining notes are on the crystal's structure and ground state.", "A partly filled 5f shell has several states in r²SCAN, and a calculation can end in one that is up to 0.1 eV per atom above the lowest, with another gap and another ranking of the magnetic orders.", "r²SCAN puts the filled 5f levels of plutonium too high and the empty ones too low, so the real gap may be much wider than r²SCAN's, as it was by 1.5 to 2 eV in our tests of three dioxides.", "With spin–orbit coupling a gap in r²SCAN+rVV10 is usually too narrow, so it needn't be nearer the real one than the gap without.", "r²SCAN+rVV10 can choose the wrong magnetic order, or give one to a crystal that really has none."], "caution": "Some of these results are doubtful; see the notes after them.", "structure": {"cell": {"a": 7.626, "b": 13.133, "c": 7.428, "beta": 110.02}, "sites": [["Y", "2a", 0, 0, 0], ["Pu", "2a", 0, 0.3328, 0], ["I", "4c", 0.2428, 0.1635, 0.2543], ["I", "4c", 0.2418, 0.9986, 0.7508], ["I", "4c", 0.2479, 0.8388, 0.2516]], "relaxed_in": "r²SCAN+rVV10", "starting_structure": "a calculated one from the Open Quantum Materials Database"}, "values": {"electron_mass_mₑ": 27, "electron_masses_by_direction_mₑ": {"along b": 15, "normal to the bc plane": 31, "along c": "over 50"}, "electron_mass_within_layers_mₑ": 21, "electron_density_of_states_mass_mₑ": 12, "effective_density_of_conduction_states_at_300_K_per_cm3": 1e+21, "conduction_bottom_at": "zone-boundary point k = (0, 1, 0)", "distance_to_the_next_conduction_band_of_its_spin_eV": 0.0, "distance_to_the_conduction_bottom_of_the_other_spin_eV": 1.43, "hole_mass_mₑ": "over 50", "hole_masses_by_direction_mₑ": {"at 14° from [10−1]": "over 50", "at 13° from [101]": "over 50", "along b": "over 50"}, "hole_mass_within_layers_mₑ": "over 50", "hole_density_of_states_mass_mₑ": 20, "effective_density_of_valence_states_at_300_K_per_cm3": 2.2e+21, "valence_top_at": "zone-boundary point k = (0.5, 0.5, 0)", "distance_to_the_next_valence_band_of_its_spin_eV": 0.09, "distance_to_the_valence_top_of_the_other_spin_eV": 0.75}, "ground_state": {"method": "r²SCAN+rVV10", "program": "dft", "energy_above_hull_meV_per_atom": 8, "magnetic_order": "ferromagnetic", "kind_of_order_is_decided_in_this_method": false}, "notes_on_the_results": {"notes": ["Electrons, whose edge lies at the zone-boundary point k = (0, 1, 0): 15.2 mₑ along b, 30.8 normal to the bc plane and 68 along c, with a harmonic mean of 26.6. Within the layers the mass runs from 15.2 mₑ along b to 32.9 along a, with a harmonic mean of 20.8. Their density-of-states mass, that of one band with both spins which would hold as many carriers as all their valleys do, is 11.7 mₑ. At the edge's own wavevector, the next band of its spin lies 0.07 eV higher. Among the states within 0.1 eV of the edge, that vertical distance falls to zero. The other spin's edge lies about 1.43 eV higher.", "The valence band comes within 0.02 eV of its top at the zone-boundary point k = (0, 1, 0) too.", "Holes, whose edge lies at the zone-boundary point k = (0.5, 0.5, 0): 290 mₑ at 14° from [10−1], 520 at 13° from [101] and 1700 along b, with a harmonic mean of 500. Within the layers the mass runs from 390 mₑ along a to 1700 along b, with a harmonic mean of 630. Their band comes within 0.02 eV of that edge at the zone-boundary point k = (0, 1, 0), where the gap counts as direct. Their density-of-states mass, that of one band with both spins which would hold as many carriers as all their valleys do, is 19.6 mₑ. At the edge's own wavevector, the next band of its spin lies 0.25 eV lower. Among the states within 0.1 eV of the edge, that vertical distance falls to about 0.09 eV. The other spin's edge lies about 0.75 eV lower.", "HSE06 puts the valence top at Γ, so the holes' masses may differ from these.", "The gap of these bands, 1.01 eV, is well under HSE06's, 2.69, so their edges may be other states than the real ones, or have other shapes.", "The remaining notes are on the crystal's structure and ground state.", "The ground state's moments on plutonium are the spins alone, without the orbital moments that spin–orbit coupling brings. The real moments on plutonium, and their order, may be quite different, or they may vanish.", "The magnetic order is undecided, since the lowest states are too close to rank with confidence."], "on_the_method": {"known_error": "We have no test on magnets or on bands as narrow as its electrons' and holes', whose masses depend strongly on the functional, and whose real carriers often hop as small polarons."}}, "run_times": {"this_property": ["r²SCAN+rVV10 single point with band energies, 4 runs (8 atoms, 150 k-points, spin-polarised): from 3.7 min (bands at 129 k-points) to 8.2 min (bands at 320 k-points) on 16 vCPUs (Intel Xeon), summing to 24 min.", "BoltzTraP2, band interpolation and Boltzmann transport (8 atoms, 6 bands, 144 irreducible k-points): 5 s on 4 vCPUs (AMD EPYC).", "Together these used 6.4 vCPU-hours."]}}